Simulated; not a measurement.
{"formula": "C4H8MnN2O6", "space_group": "C2/c", "property": "effective masses", "method": {"name": "r²SCAN+U+rVV10 without spin–orbit coupling or phonons, as the bare bands' conductivity masses, averaged over each edge's carriers at 300 K", "program": "The DFT code and BoltzTraP2 26.3.1"}, "notes": ["A carrier's mass is the harmonic mean over directions.", "The distance to the next band is the least at one k-point, among the states within 0.1 eV of the edge.", "The moments are held in their order, which a real crystal may have lost at 300 K. Another order, even of nearly the same energy, can halve or double a heavy mass.", "Values are capped at 50 mₑ. A heavier mass is only rough, and the interpolation's noise can make it far too light.", "These masses can depend strongly on the U, and with the same U two codes differed by a quarter in one of our tests. Real carriers in such a crystal may hop as small polarons, which are left out.", "Coordinates of k are in the reciprocal axes of the conventional cell.", "The remaining notes are on the crystal's structure and ground state.", "In our tests on oxides of divalent Mn or Ni, the gap in r²SCAN with a U was mostly too narrow, by up to 1.8 eV.", "r²SCAN+U+rVV10 can choose the wrong magnetic order, or give one to a crystal that really has none."], "caution": "Some of these results are doubtful; see the notes after them.", "values": {"electron_mass_mₑ": 9.3, "electron_masses_by_direction_mₑ": {"along b": 7.8, "at 4° from a": 7.9, "at 4° from the normal to the ab plane": 15}, "electron_density_of_states_mass_mₑ": 6.5, "effective_density_of_conduction_states_at_300_K_per_cm3": 4.1e+20, "conduction_bottom_at": "zone-boundary point k = (0.5, 0.5, −0.5)", "distance_to_the_next_conduction_band_of_its_spin_eV": 0.0, "hole_mass_mₑ": 18, "hole_masses_by_direction_mₑ": {"along b": 7.4, "at 12° from the normal to the ab plane": 48, "at 12° from a": "over 50"}, "hole_density_of_states_mass_mₑ": 12, "effective_density_of_valence_states_at_300_K_per_cm3": 1e+21, "valence_top_at": "zone-boundary point k = (1, 0, −0.5)", "distance_to_the_next_valence_band_of_its_spin_eV": 0.02}, "structure": {"cell": {"a": 12.72, "b": 8.755, "c": 8.089, "beta": 115}, "sites": [["N", "8f", 0.0704, 0.2085, 0.3978], ["H", "4e", 0, 0.4031, 0.25], ["H", "4e", 0, 0.6897, 0.25], ["H", "8f", 0.076, 0.0917, 0.3972], ["H", "8f", 0.1215, 0.2693, 0.512], ["H", "8f", 0.2476, 0.0671, 0.6738], ["Mn", "4c", 0.25, 0.25, 0], ["C", "4e", 0, 0.279, 0.25], ["C", "4e", 0, 0.8156, 0.25], ["C", "8f", 0.2092, 0.4928, 0.7062], ["O", "8f", 0.09, 0.1176, 0.86], ["O", "8f", 0.1639, 0.4461, 0.0517], ["O", "8f", 0.2078, 0.3513, 0.7343]], "relaxed_in": "r²SCAN+U+rVV10 (U = 1.7 eV on Mn)", "starting_structure": "a measured one from the Crystallography Open Database"}, "ground_state": {"method": "r²SCAN+U+rVV10", "program": "dft", "energy_above_hull_meV_per_atom": 125, "magnetic_order": "antiferromagnetic"}, "notes_on_the_results": {"notes": ["Holes, whose edge lies at the zone-boundary point k = (1, 0, −0.5): 7.37 mₑ along b, 48.0 at 12° from the normal to the ab plane and 81 at 12° from a, with a harmonic mean of 17.8. Their density-of-states mass, with all bands and valleys, is 11.8 mₑ. At the edge's own wavevector, the next band of its spin lies 0.08 eV lower. Among the states within 0.1 eV of the edge, that vertical distance falls to about 0.02 eV.", "The remaining notes are on the crystal's structure and ground state.", "Its volume ends 6% smaller than in the measured structure from which it began.", "In rougher runs, whose k-points may differ, another magnetic order has nearly the lowest one's energy, and a gap in r²SCAN+U+rVV10 that is about 0.3 eV narrower."], "on_the_method": {"known_error": "We have no test on magnets or on bands as narrow as its electrons' and holes', whose masses depend strongly on the functional and the U, and whose real carriers often hop as small polarons."}}, "run_times": {"this_property": ["r²SCAN+U+rVV10 single point with band energies, 5 runs (42 atoms, 105 k-points, spin-polarised): from 41 s (bands at 74 k-points) to 5.0 min (bands at 293 k-points) on 16 vCPUs (AMD EPYC), summing to 10 min.", "BoltzTraP2, band interpolation and Boltzmann transport (42 atoms, 12 bands, 369 irreducible k-points): 12 s on 4 vCPUs (AMD EPYC).", "Together these used 2.7 vCPU-hours."]}}